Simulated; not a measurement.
{"material": "amorphous In₂O₃", "defect": "Ta in place of In", "method": "These results are calculated by density functional theory, in the hybrid HSE06 unless a key names another functional. The film is modelled by 6 periodic cells, with no surface, which were chosen from 8 for a low energy and a wide gap. First the learned potential PET-MAD-S 1.6 quenched them from the melt at about 60 K/ps, with springs to keep hot anions from pairing. r²SCAN then aged each by keeping whichever of over 100 local disturbances lowered it, and r²SCAN+rVV10 relaxed it to zero stress. Plain r²SCAN then relaxed its atoms once more. Each site is a random In atom of a cell. The film only relaxes about the defect, and isn't melted or annealed with it, so an impurity that was there during growth may be bonded otherwise. Our plane-wave PAW DFT code relaxed each charge at fixed volume and spin, first in r²SCAN (500 eV) from distorted starts and from the neighbouring charges' structures, and then in HSE06 (450 eV) from the best of those, at the k-point (¼, ¼, ¼), with Γ too for the band edges. Spin–orbit coupling and zero-point motion are left out. Charged cells have Kumagai and Oba's correction, and vertical levels that of Gake et al., both in our own code, with the film's dielectric constants from perturbation theory in r²SCAN, at Γ in one to three of its cells.", "known_error": "In our tests, mostly on vacancies, H and main-group guests in oxides and nitrides, a site's thermodynamic level in HSE06 moved by 0.05 eV in VASP at the same structures (root mean square), by 0.2 in a cell four times as large, and by 0.2 with 60% more starts, which moved a mean of six sites by 0.1. Most hardly moved, and a few by 1 eV or more. Those starts moved HSE06's vertical levels by 0.4 eV, and formation energies in both HSE06 and r²SCAN by 0.2, apart from two sites in Si₃N₄. Where we compared them, HSE06's gaps of such cells lay from about 1.5 eV under measured ones (SiO₂ and AlN) to about 1 over (Nb₂O₅), so whether a level near an edge is in a real film's gap isn't settled.", "check_against_measurements": "In HSE06, eleven vertical levels in amorphous oxides were 0.9 eV from measured absorption, photoemission and detrapping energies (root mean square), which misses our bar of 0.6, though an absorption also has the attraction that these leave out. The error in a change was 1.2 eV, against 2.1 for predicting none. HSE06's thermodynamic levels in two silicate glasses failed against redox potentials in melts: under 80% of pairs were in order, and changes were worse than predicting none. A melt compensates each charge and these cells don't, and the errors follow the defect's charge, by about 1 eV for each unit.", "definitions": "A level is the Fermi level at which two relaxed charges are equal in energy, whatever barrier lies between them. A vertical level keeps the atoms of its first charge, and has no attraction between electron and hole. Each method's edges are its own highest filled and lowest empty levels of the same cell with nothing added. They can be tail states, and they and the film's own traps can lie on the miscoordinated atoms that a fast quench leaves. U is the level at which a charge gains an electron less that at which it loses one. It is given only at sites where every carrier is on or beside the defect, and the spin on the Ta changes in both steps with no bond between anions made or broken, so its mean needn't be the difference of the mean levels. A carrier counts as spread if under about half of it lies in a sphere of 15 atoms' volume. So small a cell can't hold a shallow, hydrogen-like state. A state with no unpaired electron is spin-restricted. Each method has its own state of each charge, which is the lowest that it found, except that one with a spread carrier has to be 0.7 eV lower to count, and one with a carrier trapped elsewhere 0.5 eV. Charges that weren't tried can be lower, as the film itself can trap further carriers. A bond is any contact within 0.45 Å of the covalent radii's sum that no third atom bridges at over 80°. Formation energies have the Fermi level at the method's own valence edge, and exchange atoms with bcc Ta and tetragonal In. They leave out what the glass itself gained, where undoing the defect shows a gain. If the Ta held all the change, its formal valence would be the charge plus 3. An atom's spin or share is that in its Voronoi cell.", "charges_tried": ["+2", "+1", "0", "−1"], "site": "1 of 6", "place_angstrom": [9.4, 11.39, 9.0], "bonds_of_the_In_that_was_there_in_r2scan": "O at 2.07, O at 2.08, O at 2.10, O at 2.25, O at 2.25, O at 2.38 Å", "the_host_cells_atoms_by_number_of_bonds_in_r2scan": {"In": {"5": 13, "6": 28, "7": 1}, "O": {"3": 12, "4": 51}}, "structure_before_relaxing_made_from_the_r2scan_host": {"lattice_angstrom": [[11.032, 0.12, -0.12], [0.121, 11.403, -0.137], [-0.122, -0.139, 10.785]], "positions_angstrom": {"In1": [1.84, 6.7, 9.29], "In2": [9.65, 4.87, 6.31], "In3": [7.88, 2.33, 7.94], "In4": [6.54, 10.0, 7.52], "In5": [6.27, 4.1, 5.9], "In6": [9.14, 10.82, 5.7], "In7": [10.49, 5.0, 2.98], "In8": [1.48, 9.78, 8.03], "In9": [4.71, 3.44, 9.56], "In10": [9.07, 2.32, 4.21], "In11": [7.63, 8.54, 10.56], "In12": [1.3, 7.07, 5.53], "In13": [3.9, 9.38, 10.35], "In14": [7.4, 5.58, 8.67], "In15": [5.98, 8.79, 2.44], "In16": [10.43, 6.89, 0.0], "In17": [6.09, 0.4, -0.04], "In18": [8.51, 10.86, 2.52], "In19": [4.2, 5.75, 4.13], "In20": [5.63, 0.68, 4.68], "In21": [3.38, 11.33, 2.55], "In22": [8.11, 2.72, 0.98], "In23": [0.84, 10.87, 4.02], "In24": [10.73, 3.53, 9.24], "In25": [0.56, 1.65, 6.93], "In26": [2.47, 4.25, 6.71], "In27": [9.64, 7.98, 3.02], "In28": [0.61, 9.61, 0.47], "In29": [5.18, 3.11, 2.17], "In30": [4.46, 6.92, 7.6], "In31": [0.08, 1.75, 1.26], "In32": [7.37, 5.61, 2.56], "In33": [3.83, 9.44, 5.34], "In34": [2.07, 2.82, 3.87], "In35": [2.38, 7.63, 2.38], "In36": [2.73, 0.99, 10.05], "In37": [7.23, 7.51, 5.22], "In38": [3.84, 1.33, 7.13], "In39": [9.63, 8.28, 7.76], "In40": [2.28, 4.39, 0.65], "In41": [5.04, 6.34, 0.45], "O42": [11.32, 8.32, 9.04], "O43": [1.25, 2.34, 10.48], "O44": [8.19, 3.18, 5.94], "O45": [7.68, 1.35, 9.94], "O46": [2.03, 0.44, 7.96], "O47": [2.35, 4.81, 4.66], "O48": [10.49, 6.82, 6.45], "O49": [4.59, 5.3, 6.25], "O50": [3.22, 8.25, 8.75], "O51": [1.77, 9.74, 2.3], "O52": [2.76, 11.08, 4.61], "O53": [3.21, 3.07, 8.21], "O54": [5.43, 2.2, 6.05], "O55": [7.74, 0.29, 7.35], "O56": [4.25, 8.27, 1.21], "O57": [9.4, 1.28, 2.34], "O58": [3.17, 7.62, 4.33], "O59": [4.07, -0.02, 0.77], "O60": [2.27, 2.23, 5.83], "O61": [5.77, 9.8, 9.49], "O62": [5.76, 6.7, 9.25], "O63": [0.51, 6.91, 3.53], "O64": [2.31, 6.27, 7.27], "O65": [6.32, 3.76, 8.32], "O66": [4.71, 1.2, 9.24], "O67": [3.56, 5.47, -0.8], "O68": [9.75, 8.83, 0.98], "O69": [7.11, 10.25, 1.09], "O70": [8.75, 7.01, 9.4], "O71": [9.45, 6.16, 1.63], "O72": [8.15, 9.0, 6.35], "O73": [1.39, 7.55, 0.58], "O74": [6.29, 4.51, 0.84], "O75": [9.89, 3.36, 0.29], "O76": [3.86, 2.96, 0.55], "O77": [7.71, 0.51, 4.41], "O78": [5.44, 8.33, 6.4], "O79": [8.49, 3.82, 2.78], "O80": [10.48, 10.32, 7.35], "O81": [6.51, 1.6, 1.68], "O82": [0.45, 3.77, 7.38], "O83": [7.8, 9.0, 3.48], "O84": [1.85, 9.01, 6.16], "O85": [5.81, 4.33, 3.77], "O86": [10.61, 3.81, 4.65], "O87": [10.48, 0.92, 5.24], "O88": [7.49, 5.86, 6.55], "O89": [0.61, 5.17, 10.15], "O90": [10.02, 1.73, 8.23], "O91": [4.06, 1.83, 3.42], "O92": [5.01, 10.98, 6.34], "O93": [8.71, 6.36, 4.12], "O94": [8.34, 9.6, 8.96], "O95": [6.86, 7.3, 1.11], "O96": [2.03, 10.34, 10.03], "O97": [5.9, 6.99, 3.65], "O98": [10.11, 9.96, 3.85], "O99": [1.35, 1.07, 2.79], "O100": [1.04, 3.75, 2.24], "O101": [5.05, 10.3, 3.54], "O102": [3.52, 5.69, 2.01], "O103": [8.98, 4.29, 8.34], "O104": [10.66, 11.5, -0.05], "Ta105": [9.4, 11.39, 9.0]}}, "gap_in_hse06_ev": 2.2, "gap_in_r2scan_ev": 1.18, "levels": [{"charges": "+2/+1", "above_valence_edge_in_hse06_ev": null, "below_conduction_edge_in_hse06_ev": null, "notes_on_hse06": ["Here there is no value, as a carrier is spread over the cell at charge +1."]}, {"charges": "+1/0", "above_valence_edge_in_hse06_ev": null, "below_conduction_edge_in_hse06_ev": null, "notes_on_hse06": ["Here there is no value, as a carrier is spread over the cell at charge +1 and 0."]}, {"charges": "0/−1", "above_valence_edge_in_hse06_ev": null, "below_conduction_edge_in_hse06_ev": null, "notes_on_hse06": ["Here there is no value, as a carrier is spread over the cell at charge 0 and −1."]}], "states_in_hse06": [{"charge": "+2", "unpaired_electrons": 0, "lowest_of_the_charges_tried_at_fermi_levels": "throughout the gap", "formation_energy_in_r2scan_ev": -8.01, "correction_included_in_hse06_ev": 0.54, "bonds_of_the_added_Ta": "O at 1.88, O at 1.91, O at 1.93, O at 1.97, O at 2.10, O at 2.28 Å", "unpaired_electrons_tried_in_either_method": [0], "starts": {"HSE06": 1, "r²SCAN": 7}, "largest_force_ev_per_angstrom": 0.012, "relaxed_positions_of_atoms_that_moved_over_0.15_angstrom": {"In3": [7.72, 2.29, 7.71], "In5": [6.29, 4.15, 5.71], "In7": [10.35, 5.07, 2.94], "In20": [5.76, 0.63, 4.82], "In22": [7.85, 3.18, 0.5], "In23": [0.7, 11.07, 3.72], "In34": [1.67, 3.01, 3.98], "O44": [8.24, 3.22, 5.79], "O45": [7.8, 1.03, 9.78], "O51": [1.68, 9.83, 2.19], "O52": [2.58, 11.0, 4.54], "O53": [3.39, 3.15, 8.18], "O54": [5.8, 2.21, 6.42], "O57": [9.84, 0.94, 2.51], "O62": [5.69, 6.46, 9.19], "O65": [6.7, 3.54, 9.2], "O74": [6.22, 4.62, 0.98], "O75": [9.79, 3.24, 0.09], "O79": [8.52, 3.76, 2.61], "O81": [6.65, 1.79, 1.37], "O84": [1.94, 8.91, 6.31], "O91": [4.46, 1.64, 3.56], "O94": [8.54, 9.71, 9.08], "O99": [1.53, 1.29, 2.7], "O100": [0.87, 3.84, 2.16], "O103": [9.0, 4.25, 8.18], "O104": [10.65, 11.53, -0.35]}}, {"charge": "+1", "unpaired_electrons": 1, "carriers": "some spread over the cell", "bonds_of_the_added_Ta": "O at 1.88, O at 1.91, O at 1.93, O at 1.97, O at 2.10, O at 2.28 Å", "atoms_with_most_spin": [{"atom": "In3", "spin": 0.02, "from_the_added_atom_angstrom": 3.1, "bonds": "O at 2.15, O at 2.19, O at 2.19, O at 2.32, O at 2.39, O at 2.40, O at 2.44 Å"}], "unpaired_electrons_tried_in_either_method": [1], "starts": {"HSE06": 2, "r²SCAN": 9}, "largest_force_ev_per_angstrom": 0.017, "relaxed_positions_of_atoms_that_moved_over_0.15_angstrom": {"In3": [7.73, 2.3, 7.7], "In5": [6.3, 4.15, 5.71], "In7": [10.36, 5.07, 2.94], "In10": [9.09, 2.28, 4.07], "In20": [5.76, 0.64, 4.82], "In22": [7.85, 3.19, 0.5], "In23": [0.7, 11.07, 3.72], "In34": [1.68, 3.0, 3.97], "O44": [8.25, 3.22, 5.79], "O45": [7.81, 1.03, 9.79], "O51": [1.68, 9.83, 2.19], "O52": [2.58, 11.0, 4.54], "O53": [3.39, 3.15, 8.18], "O54": [5.8, 2.21, 6.41], "O57": [9.84, 0.94, 2.51], "O62": [5.69, 6.46, 9.19], "O65": [6.71, 3.54, 9.21], "O74": [6.22, 4.62, 0.98], "O75": [9.8, 3.24, 0.09], "O79": [8.52, 3.76, 2.61], "O81": [6.65, 1.79, 1.38], "O84": [1.93, 8.92, 6.3], "O86": [10.67, 3.74, 4.52], "O91": [4.45, 1.65, 3.57], "O94": [8.56, 9.71, 9.09], "O99": [1.54, 1.29, 2.7], "O100": [0.87, 3.84, 2.16], "O103": [9.01, 4.26, 8.18], "O104": [10.65, 11.54, -0.35]}}, {"charge": "0", "unpaired_electrons": 0, "carriers": "some spread over the cell", "bonds_of_the_added_Ta": "O at 1.88, O at 1.90, O at 1.93, O at 1.97, O at 2.10, O at 2.27 Å", "unpaired_electrons_tried_in_either_method": [0, 2], "starts": {"HSE06": 2, "r²SCAN": 11}, "largest_force_ev_per_angstrom": 0.014, "relaxed_positions_of_atoms_that_moved_over_0.15_angstrom": {"In3": [7.72, 2.31, 7.7], "In5": [6.29, 4.15, 5.72], "In7": [10.36, 5.06, 2.94], "In10": [9.08, 2.28, 4.07], "In20": [5.76, 0.64, 4.82], "In22": [7.85, 3.19, 0.5], "In23": [0.69, 11.07, 3.72], "In34": [1.69, 3.0, 3.97], "O44": [8.25, 3.23, 5.78], "O45": [7.81, 1.02, 9.81], "O51": [1.68, 9.83, 2.2], "O52": [2.58, 11.01, 4.54], "O53": [3.38, 3.15, 8.19], "O54": [5.8, 2.21, 6.41], "O57": [9.85, 0.93, 2.51], "O62": [5.69, 6.47, 9.2], "O65": [6.72, 3.54, 9.21], "O74": [6.21, 4.62, 0.98], "O75": [9.79, 3.25, 0.09], "O79": [8.52, 3.77, 2.61], "O80": [10.47, 10.42, 7.46], "O81": [6.65, 1.79, 1.39], "O84": [1.92, 8.92, 6.3], "O86": [10.67, 3.73, 4.52], "O91": [4.43, 1.65, 3.57], "O94": [8.57, 9.72, 9.1], "O99": [1.54, 1.28, 2.69], "O100": [0.87, 3.84, 2.16], "O103": [9.01, 4.27, 8.17], "O104": [10.66, 11.55, -0.35]}}, {"charge": "−1", "unpaired_electrons": 1, "carriers": "some spread over the cell", "bonds_of_the_added_Ta": "O at 1.88, O at 1.89, O at 1.92, O at 1.97, O at 2.11, O at 2.27 Å", "atoms_with_most_spin": [{"atom": "In3", "spin": 0.05, "from_the_added_atom_angstrom": 3.1, "bonds": "O at 2.16, O at 2.20, O at 2.22, O at 2.31, O at 2.39, O at 2.42, O at 2.52 Å"}], "unpaired_electrons_tried_in_either_method": [1, 3], "starts": {"HSE06": 4, "r²SCAN": 14}, "largest_force_ev_per_angstrom": 0.015, "relaxed_positions_of_atoms_that_moved_over_0.15_angstrom": {"In3": [7.71, 2.32, 7.69], "In5": [6.29, 4.15, 5.73], "In10": [9.08, 2.28, 4.05], "In18": [8.6, 10.73, 2.49], "In20": [5.76, 0.65, 4.8], "In22": [7.84, 3.22, 0.5], "In23": [0.69, 11.07, 3.72], "In34": [1.7, 3.0, 3.95], "O44": [8.25, 3.23, 5.75], "O45": [7.82, 1.0, 9.83], "O51": [1.68, 9.83, 2.19], "O52": [2.57, 11.02, 4.55], "O53": [3.37, 3.15, 8.18], "O54": [5.79, 2.21, 6.4], "O57": [9.85, 0.93, 2.5], "O62": [5.69, 6.49, 9.2], "O65": [6.73, 3.54, 9.26], "O68": [9.69, 9.06, 1.11], "O71": [9.34, 6.28, 1.61], "O74": [6.2, 4.64, 1.01], "O75": [9.8, 3.25, 0.09], "O79": [8.53, 3.78, 2.59], "O81": [6.65, 1.81, 1.39], "O84": [1.92, 8.93, 6.3], "O86": [10.68, 3.73, 4.5], "O91": [4.41, 1.66, 3.56], "O94": [8.59, 9.72, 9.11], "O98": [10.16, 9.87, 3.98], "O99": [1.53, 1.28, 2.68], "O100": [0.88, 3.85, 2.14], "O103": [9.01, 4.28, 8.16], "O104": [10.67, 11.56, -0.36]}}]}